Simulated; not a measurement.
{"formula": "BaLa2ScO5", "space_group": "Immm", "property": "relaxed structure and formation energy", "method": {"name": "r²SCAN", "program": "dft", "known_error": "On oxides and halides in our tests, it missed measured formation enthalpies by 0.07 eV per atom and volumes by 1% on average. Its competing phases and elements may have used any of our builds. Put on one zero, their energies agreed within 0.13 meV per atom in nine of ten, but about one magnetic run in fifty ended in another state."}, "notes": ["A learned potential took the relaxation's first steps, and DFT finished it. No distortion of lower symmetry was looked for, except any that an order of spins or orbitals brings, so the crystal may be unstable against one.", "The hull is built from a list of measured and predicted phases of these elements, in the same method. Most of those were relaxed by a learned potential and then loosely by DFT, which in a few left the potential's cell as it was.", "In our tests the cohesive energies of 22 transition metals missed by 0.4 eV per atom on average, and a compound carries its elements' errors in proportion.", "The states at the Fermi level are averaged over about 0.1 eV.", "A label such as O1 counts that element's sites, in the structure's order.", "Our list of phases has no other structure of this formula, so none was compared.", "Without a U, r²SCAN can turn an insulating oxide or halide with moments into a metal.", "r²SCAN can give a metal moments that are too large, or that the real one lacks, and can choose the wrong order."], "caution": "Some of these results are doubtful; see the notes after them.", "structure": {"cell": {"a": 4.046, "b": 6.094, "c": 11.81}, "sites": [["Ba", "2a", 0, 0, 0], ["La", "4j", 0.5, 0, 0.2842], ["Sc", "2c", 0.5, 0.5, 0], ["O", "2d", 0.5, 0, 0.5], ["O", "8l", 0, 0.2325, 0.3634]], "relaxed_in": "r²SCAN", "before_relaxation": {"source": "a calculated one from the Alexandria database", "space_group": "Immm", "cell": {"a": 4.066, "b": 6.117, "c": 11.89}, "sites": [["Ba", "2a", 0, 0, 0], ["La", "4j", 0.5, 0, 0.284], ["Sc", "2c", 0.5, 0.5, 0], ["O", "2d", 0.5, 0, 0.5], ["O", "8l", 0, 0.2335, 0.3625]]}}, "values": {"formation_energy_eV_per_atom": -3.425, "energy_above_hull_meV_per_atom": 58, "cohesive_energy_eV_per_atom": 6.55, "band_gap_eV": 0.0, "states_at_fermi_level_per_eV_per_atom": 0.16, "unenhanced_sommerfeld_coefficient_mJ_per_K2_per_mol_of_atoms": 0.37, "density_g_per_cm3": 6.16, "volume_Å3_per_atom": 16.18, "magnetic_order": "ferromagnetic", "kind_of_order_is_decided_in_this_method": false, "net_moment_μB_per_formula_unit": 0.84, "dimensions_of_bonding": 3, "is_polar": false, "nearest_neighbours_Å": {"Sc–O": 2.02, "La–O": 2.39, "Ba–O": 3.05}, "neighbours": {"Ba": "10 O (2 at 3.05 and 8 at 3.06 Å)", "La": "7 O (2 at 2.39, 1 at 2.55 and 4 at 2.64 Å)", "Sc": "6 O (2 at 2.02 and 4 at 2.15 Å) [ScO₆ octahedron, angles 83 to 97°]", "O1": "2 Sc at 2.02 Å (180° apart), 2 La at 2.55 Å and 2 Ba at 3.05 Å", "O2": "1 Sc at 2.15 Å, 3 La (1 at 2.39 and 2 at 2.64 Å) and 2 Ba at 3.06 Å"}, "shortest_distances_of_other_pairs_Å": {"La–Sc": 3.25, "Ba–Sc": 3.66, "La–La": 3.75, "Ba–La": 3.92}, "lowest_mixture_of_other_formulas": [{"formula": "BaLa2Sc2O7", "space_group": "P4_2/mnm", "share_of_atoms": 0.667, "formation_energy_eV_per_atom": -3.69, "structure_is_from": "the Materials Project"}, {"formula": "La2O3", "space_group": "P-3m1", "share_of_atoms": 0.278, "formation_energy_eV_per_atom": -3.683, "structure_is_from": "the Materials Project"}, {"formula": "Ba", "share_of_atoms": 0.056}], "energy_above_that_mixture_meV_per_atom": 58}, "notes_on_the_results": {"notes": ["Through its 10 O, Ba shares faces with 2 Ba, 4 La and 4 Sc, edges with 4 La, and corners with 2 Ba and 8 La. Through its 7 O, La shares faces with 2 Ba and 2 Sc, edges with 2 Ba and 6 La, and corners with 4 Ba, 1 La and 2 Sc. Through its 6 O, Sc shares faces with 4 Ba and 4 La, and corners with 4 La and 2 Sc (Sc–O–Sc 180°).", "The formation energy is relative to bcc Ba, double hcp La, hcp Sc (ferromagnetic in r²SCAN, unlike the real metal; the moments lower that metal by about 40 meV per Sc atom) and O₂ molecules.", "The magnetic order is undecided, since no order with opposed spins was tried.", "It has no gap, as the valence and conduction bands overlap, by at least 0.49 eV."]}, "run_times": {"relaxation_and_ground_state": ["The learned potential PET-MAD, first guess at the structure, which DFT may not use (9 atoms): 13 s on 4 vCPUs (AMD EPYC).", "r²SCAN single point, 5 runs (9 atoms): from 8 s (128 k-points, light settings) to 19 s (648 k-points) on 4 vCPUs (AMD EPYC), summing to 61 s.", "r²SCAN single point (9 atoms, 648 k-points, spin-polarised): 16 s on 16 vCPUs (AMD EPYC).", "r²SCAN relaxation, 2 runs (9 atoms, 6 steps): 9 s (240 k-points) and 16 s (300 k-points, spin-polarised) on 16 vCPUs (AMD EPYC).", "r²SCAN single point with band energies, 5 runs (9 atoms, 648 k-points, spin-polarised): from 13 s (bands at 7 k-points) to 86 s (bands at 767 k-points) on 16 vCPUs, summing to 2.6 min.", "Together these used 58 vCPU-minutes."]}}